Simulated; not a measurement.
{"formula": "Al3BC3", "space_group": "P6_3cm", "property": "lattice thermal conductivity", "of": {"temperature_K": 300}, "method": {"name": "the phonons' Boltzmann equation with three-phonon, four-phonon and isotope scattering, and wave-like tunnelling between branches, on forces from r²SCAN", "program": "The DFT code, phono3py 4.13 and FourPhonon 1.3, with our own scripts for the force constants", "known_error": "In our test of r²SCAN near 300 K on 44 crystals that are bonded in three dimensions, it lay typically 13% above single crystals' measured values and 50% above polycrystals', and one in ten was off by a factor of 2."}, "notes": ["The conductivity is a mean over directions, for the perfect lattice as it is at 0 K, whether or not that survives to this temperature.", "The force constants were fitted to the forces in 34 randomly displaced supercells, with Born charges found by perturbation theory with r²SCAN.", "The strongest bonds set the cubic forces' share, which says little of a loosely held atom.", "The carriers' medians are weighted by the heat that each mode carries, and that of the free path needn't be the product of the other two. These medians follow whichever modes still carry the heat, so more scattering can raise them.", "The carriers' speed along a direction is only its part that way, and the figures that name no direction are of the mean.", "Branches are counted from the lowest at each wavevector.", "The phonons' mesh has 147 wavevectors, and a listed mode's share of the heat is that of all its equivalent wavevectors together. The modes nearest Γ also stand for the longer waves that the mesh misses, so their shares, and those of the lowest frequencies, depend on the mesh.", "Tunnelling between branches is in the conductivity, and is left out of the shares of the heat and of the medians.", "The crystal is taken as perfectly ordered, and any mixing of its elements on one kind of site, as in a solid solution, would usually lower the conductivity, and greatly if their masses differ widely.", "An element's sites are numbered in the order in which the structure lists them.", "Wavevectors q are in the reciprocal axes of the conventional cell.", "The remaining notes are on the crystal's structure and ground state.", "The gap in r²SCAN is typically 20 to 30% too narrow, by our tests."], "values": {"conductivity_W_per_m_K": 47, "conductivity_by_axis_W_per_m_K": {"a": 63, "b": 63, "c": 15}, "isotopically_pure_conductivity_W_per_m_K": 48, "conductivity_in_100_nm_grains_W_per_m_K": 16, "conductivity_by_axis_within_one_100_nm_grain_W_per_m_K": {"a": 20, "b": 20, "c": 7.3}, "frequency_below_which_heat_is_carried_in_100_nm_grains_cm-1": {"50%": 165, "90%": 324}, "percent_of_heat_by_the_lowest_three_branches_in_100_nm_grains": 38, "lattice_thermal_diffusivity_mm2_per_s": 21, "isochoric_heat_capacity_MJ_per_m3_K": 2.22, "heat_carriers": {"median_free_path_nm": 370, "median_speed_km_per_s": 5.7, "median_lifetime_ps": 53, "percent_of_heat_capacity_that_carries_half_the_heat": 0.61}, "heat_carriers_along_the_best_direction": {"median_speed_km_per_s": 4.8, "median_lifetime_ps": 55, "percent_of_heat_capacity_that_carries_half_the_heat": 0.31}, "heat_carriers_along_the_worst_direction": {"median_speed_km_per_s": 3.1, "median_lifetime_ps": 16, "percent_of_heat_capacity_that_carries_half_the_heat": 0.31}, "frequency_below_which_heat_is_carried_cm-1": {"50%": 95, "90%": 226}, "percent_of_heat_by_frequency_cm-1": {"0 to 50": 6, "50 to 100": 51, "100 to 150": 21, "150 to 200": 8, "200 to 250": 7, "250 to 300": 3, "over 300": 4}, "percent_of_heat_by_branch": {"1": 24, "2": 30, "3": 10, "4": 11, "5": 4, "6": 2, "7 to 126": 19}, "modes_that_carry_the_most_heat": [{"branch": 2, "at": "q = (1/7, 0, 0)", "equivalent_wavevectors": 6, "frequency_cm-1": 56, "speed_km_per_s": 6.0, "lifetime_ps": 250, "percent_of_heat": 13.5}, {"branch": 1, "at": "q = (1/7, 0, 1/3)", "equivalent_wavevectors": 12, "frequency_cm-1": 61, "speed_km_per_s": 5.7, "lifetime_ps": 150, "percent_of_heat": 12.1}, {"branch": 4, "at": "q = (1/7, 0, 0)", "equivalent_wavevectors": 6, "frequency_cm-1": 98, "speed_km_per_s": 10, "lifetime_ps": 55, "percent_of_heat": 8.4}, {"branch": 1, "at": "q = (1/7, 1/7, 1/3)", "equivalent_wavevectors": 12, "frequency_cm-1": 94, "speed_km_per_s": 4.9, "lifetime_ps": 86, "percent_of_heat": 4.0}, {"branch": 1, "at": "q = (1/7, 0, 0)", "equivalent_wavevectors": 6, "frequency_cm-1": 38, "speed_km_per_s": 4.9, "lifetime_ps": 98, "percent_of_heat": 3.6}, {"branch": 2, "at": "q = (1/7, 0, 1/3)", "equivalent_wavevectors": 12, "frequency_cm-1": 70, "speed_km_per_s": 5.0, "lifetime_ps": 82, "percent_of_heat": 3.5}, {"branch": 2, "at": "q = (1/7, 1/7, 0)", "equivalent_wavevectors": 6, "frequency_cm-1": 91, "speed_km_per_s": 4.9, "lifetime_ps": 120, "percent_of_heat": 3.0}, {"branch": 2, "at": "q = (2/7, 0, 1/3)", "equivalent_wavevectors": 12, "frequency_cm-1": 113, "speed_km_per_s": 5.5, "lifetime_ps": 50, "percent_of_heat": 2.9}], "heat_capacity_weighted_anharmonic_linewidth_percent_of_frequency": 0.81, "cubic_forces_at_classical_thermal_displacements_percent_of_harmonic": 13, "four_phonon_percent_of_heat_carrying_phonons_scattering": 4, "tunnelling_percent_of_conductivity": 3}, "structure": {"cell": {"a": 5.901, "c": 15.854}, "sites": [["Al", "2a", 0, 0, 0], ["Al", "4b", "1/3", "2/3", 0.0288], ["Al", "6c", 0.3201, 0, 0.1442], ["Al", "6c", 0.3474, 0, 0.8894], ["B", "2a", 0, 0, 0.2767], ["B", "4b", "1/3", "2/3", 0.2608], ["C", "2a", 0, 0, 0.186], ["C", "2a", 0, 0, 0.3665], ["C", "4b", "1/3", "2/3", 0.1702], ["C", "4b", "1/3", "2/3", 0.3512], ["C", "6c", 0.3331, 0, 0.0169]], "relaxed_in": "r²SCAN", "starting_structure": "a calculated one from the Alexandria database"}, "ground_state": {"method": "r²SCAN", "program": "dft", "energy_above_hull_meV_per_atom": 0, "magnetic_order": "none"}, "notes_on_the_results": {"notes": ["The conductivity would be 5% higher without four-phonon scattering, and 1% lower in the relaxation-time approximation.", "Our own correction for the longest sound waves, which phono3py's mesh samples poorly, gives 19% of the conductivity.", "The grains' walls are taken to scatter every phonon. The conductivity in grains includes 1.3 W/(m K) of tunnelling, which was calculated again with the walls' scattering added to the modes' widths. The values by axis within one grain include tunnelling.", "By the fitted force constants, the lowest optical mode at Γ is 48 cm⁻¹, moving the atoms mostly perpendicular to c, with 68% of its kinetic energy on Al (23% on Al3 and 22% on Al4) and 32% on C (10% on C5); and the lowest mode of the waves that double the cell, at A, is 33 cm⁻¹, moving the atoms mostly perpendicular to c, with 65% of its kinetic energy on Al (22% on Al3 and 22% on Al4) and 30% on C. Under 40 cm⁻¹ the fit can be off by tens of cm⁻¹, and can hide a weak instability. A mode can be low because its atoms are heavy, so these shares needn't show which atom is held most loosely.", "A separate calculation of its harmonic spectrum, by frozen waves, found no imaginary mode at its own wavevectors."]}, "run_times": {"this_property": ["Drawing of randomly displaced supercells: 3 s on 4 vCPUs (Intel Xeon).", "r²SCAN single point, 38 runs: from 8 s (126 atoms, 4 k-points) to 62 s (210 atoms, 12 k-points) on 16 vCPUs (AMD EPYC), summing to 11 min.", "r²SCAN DFPT permittivity and Born charges with their ground state (42 atoms, 50 k-points, further k-points of its own for the field's response): 35 s on 16 vCPUs (AMD EPYC).", "phono3py and FourPhonon, phonon Boltzmann transport with three-phonon scattering and randomly sampled four-phonon processes, after a fit of force constants to given forces (42 atoms, 147 three-phonon q-points): 12 min on 16 vCPUs (AMD EPYC).", "Together these used 6.4 vCPU-hours."]}}